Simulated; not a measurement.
{"property": "hyperfine couplings of a paramagnetic defect, as ESR and ENDOR would see them", "host": "wurtzite GaN", "formula": "GaN", "defect": "As on a site of N next to P on a site of N", "symbol": "As_N–P_N", "charge": 1, "spin_S": "1/2", "method": "Every coupling is calculated by DFT, and not measured, in the plane-wave PAW program VASP 6.6.1 (a patched build), with the tensors as in Szász, Hornos, Marsman and Gali (Phys. Rev. B 88, 075202). Each is under its method's name: the screened hybrid HSE06; DD-PBE0, an unscreened hybrid with a share of 1/ε∞ = 0.184 of exact exchange (with ε∞ from r²SCAN in our DFT code); the meta-GGA r²SCAN; or the GGA PBEsol. With less exact exchange a trapped carrier tends to spread further. The cell has 156 sites, on r²SCAN's lattice from our DFT code, with the Γ point alone, a cutoff of 405 eV and the PAW files As_GW, Ga_d_GW, N and P_GW. The starting structure and the spin came from an earlier search over sites, shapes and spins, in r²SCAN and HSE06 in our DFT code. HSE06 relaxed it at that spin, aiming at forces under 0.05 eV/Å. Each method was then made self-consistent at that one structure and spin, from HSE06's orbitals. To show the one k-point's error, which is probably smaller in the hybrids, PBEsol was also run on a 2×2×2 Monkhorst–Pack mesh. The contact term includes VASP's perturbative term for the core's polarisation at N, which VASP finds with a GGA's potential in every method. It leaves out the frozen core's polarisation at As, Ga and P. The calculation is scalar-relativistic, with no spin–orbit coupling, and so has no g shift and no orbital term. It has no vibrations either. Nuclear spins, moments and abundances are from EasySpin's table, after Stone (IAEA INDC(NDS)-0658 and 0650).", "lab_check": "For nuclei other than transition-metal guests' own, the method passed its check against 73 measured couplings of 45 centres: HSE06's median error in a coupling's size was 7%, with 65 within 30%. DD-PBE0's was 7%, r²SCAN's 10% and PBEsol's 19%. HSE06's median error in 16 measured quadrupole couplings' sizes was 8%, and 58 of 71 centres had the point group of their source's model. Signs weren't checked, and many of the measured values were read from abstracts or from others' tables. Another 8 measured centres have no finished calculation.", "known_error": "In tests in HSE06 on a few centres, the largest coupling of the atom with the most spin changed by up to 7% in a cell twice as large (5 centres, in SiC, AlN, Si₃N₄ and HfO₂), by up to 3% with a higher cutoff and finer grids (9 centres), and by under 1% when relaxed further (10). In the first two of those tests, weaker couplings changed by up to 11% and 6%. All of those were at the Γ point. For five more centres in smaller cells of InGaZnO₄, In₂O₃ and ZnO, three of them at a mean-value point, the higher cutoff and finer grids changed none by over 4%. In narrower gaps the spin reaches further, and the errors are larger: for Se⁺ in Si, in PBEsol, 512 sites on a mesh changed the nearest Si's coupling by about 20%, and a weaker one by over a factor of two. Each PAW file was tested on a few small radicals or free ions, against all-electron X2C in PySCF in the same functional, with the coupling's operator by our own code. Each isotope below has VASP's error in a for the worst test with s-like spin, and for the worst with pure p or d spin, whose a comes from polarisation alone, where there was such a test. Those errors are percentages of the all-electron HSE06 value, and a positive one lies on the side away from zero. With p or d spin, much of r²SCAN's and PBEsol's difference from HSE06 in a is this error in the core's treatment, so b and the atoms' spins compare the functionals more fairly. The field gradients weren't tested in that way. Quadrupole couplings of B, Zn, Ga, Ge and In may be somewhat off. Searching 61 defects again, with three times the random moves, found a lower state at 7 of their 183 stable charges (4%).", "definitions": "Couplings are for H = S·A·I, with the state's whole spin S, and include the sign of the isotope's magnetic moment. The isotropic part a is the contact term. The axial part b is half of the dipolar principal value of largest size, so an axial tensor has a + 2b along its axis and a − b across it. At g = 2, 28.0 MHz splits a line by 1 mT. Vzz is the electric field gradient's principal value of largest size, and η is |Vxx − Vyy|/|Vzz|. In the methods other than HSE06, b and Vzz are from the principal values whose axes lie nearest to HSE06's. An atom's spin is the net spin, in electrons, of all the space that is nearer to it than to any other atom, so a vacancy's is shared among its neighbours. The parts by angular momentum are those within its PAW sphere, which misses much of a diffuse orbital and can take in some of a neighbour's. Places are in Å from the defect's middle. They and the axes are in the Cartesian frame of the primitive cell below. A small v is a vacancy.", "structure_in_HSE06": {"in_words": "One As lies on a 4-fold site of N, with 4 Ga at 2.29 to 2.35 Å. One P lies on a 4-fold site of N, with 4 Ga at 2.23 to 2.28 Å. Those two atoms are 3.00 Å apart.", "atoms_as_element_x_y_z_spin": ["As -1.50 0.00 -0.01 0.30", "P 1.50 0.00 0.01 0.25", "Ga 0.04 1.36 1.00 0.06", "Ga 1.56 -2.08 0.80 0.00", "Ga 1.57 0.04 -2.22 0.00", "Ga 3.36 1.07 0.79 0.05", "Ga -1.59 -2.13 0.82 0.00", "Ga -1.59 0.04 -2.30 0.00", "Ga -3.41 1.09 0.80 0.07"]}, "spin_on_all_atoms_by_element": {"HSE06": {"As": 0.3, "Ga": 0.2, "N": 0.25, "P": 0.25}, "DD-PBE0": {"As": 0.29, "Ga": 0.2, "N": 0.26, "P": 0.25}, "r²SCAN": {"As": 0.28, "Ga": 0.18, "N": 0.29, "P": 0.24}, "PBEsol": {"As": 0.26, "Ga": 0.2, "N": 0.32, "P": 0.23}, "PBEsol on the mesh": {"As": 0.26, "Ga": 0.2, "N": 0.31, "P": 0.23}}, "isotopes": {"³¹P": {"I": "1/2", "γ/2π_MHz/T": 17.251, "natural_abundance_percent": 100.0, "tests_on_radicals": {"with s-like spin": {"all_electron_a_in_HSE06_MHz": 1159, "VASP's_error_percent": {"HSE06": 2, "r²SCAN": -4, "PBEsol": 3}}, "with pure p spin": {"all_electron_a_in_HSE06_MHz": 131, "VASP's_error_percent": {"HSE06": 14, "r²SCAN": -21, "PBEsol": 31}}, "VASP's_error_in_b_in_HSE06_percent": -1}}, "⁷⁵As": {"I": "3/2", "γ/2π_MHz/T": 7.315, "Q_barn": 0.314, "natural_abundance_percent": 100.0, "tests_on_radicals": {"with s-like spin": {"all_electron_a_in_HSE06_MHz": 1127, "VASP's_error_percent": {"HSE06": 2, "r²SCAN": -3, "PBEsol": 3}}, "with pure p spin": {"all_electron_a_in_HSE06_MHz": -25.0, "VASP's_error_percent": {"HSE06": 43, "r²SCAN": 218, "PBEsol": -30}}, "VASP's_error_in_b_in_HSE06_percent": 1}}, "⁶⁹Ga": {"I": "3/2", "γ/2π_MHz/T": 10.248, "Q_barn": 0.171, "natural_abundance_percent": 60.108, "tests_on_radicals": {"with s-like spin": {"all_electron_a_in_HSE06_MHz": 1783, "VASP's_error_percent": {"HSE06": -1, "r²SCAN": -3, "PBEsol": 0}}, "with pure p spin": {"all_electron_a_in_HSE06_MHz": -310, "VASP's_error_percent": {"HSE06": 22, "r²SCAN": 31, "PBEsol": 5}}, "VASP's_error_in_b_in_HSE06_percent": -2}}, "¹⁴N": {"I": "1", "γ/2π_MHz/T": 3.078, "Q_barn": 0.02044, "natural_abundance_percent": 99.632, "tests_on_radicals": {"with s-like spin": {"all_electron_a_in_HSE06_MHz": 127, "VASP's_error_percent": {"HSE06": 2, "r²SCAN": 13, "PBEsol": 5}}, "with pure p spin": {"all_electron_a_in_HSE06_MHz": 26.2, "VASP's_error_percent": {"HSE06": 6, "r²SCAN": 67, "PBEsol": 22}}, "VASP's_error_in_b_in_HSE06_percent": 3}}}, "about_the_shells": "No symmetry was imposed on the runs. The approximate point group has those of the crystal's operations that keep the nearby atoms within 0.07 Å (0.2 Å in a flexible network, if its bonds match), and the main spins and their couplings within 15%, in HSE06 or on a mesh if one was run. Spins and tensors are averaged over it, since the supercell and its k-point often have less symmetry than the defect. Where they split like nuclei by more than that, the group found is too low. A shell is the nuclei of one element that lie about as far from the defect's middle and whose principal values match within about 5% of the largest, by symmetry or by chance. Its values are their mean, and its place, neighbours and axis are those of one of them. Only the defect's own atoms, those with the most spin and the most strongly coupled are given, and none that lies nearly as close to the defect's image in the next cell. The values are for one frozen structure, whose spin can be gathered on fewer atoms than ESR finds. A real centre that hops or tunnels between like distortions shows their average, and one on another of the host's sites may differ.", "approximate_point_group": "C1", "shells": [{"nucleus": "³¹P", "count": 1, "role": "the defect's own", "place_Å": "1.50 0.00 0.01", "from_the_nearest_atom_with_the_most_spin_Å": 3.0, "neighbours": "4 Ga at 2.23 to 2.28 Å", "spin_on_each_atom": {"HSE06": 0.252, "DD-PBE0": 0.247, "r²SCAN": 0.242, "PBEsol": 0.226, "PBEsol on the mesh": 0.227}, "spin_in_its_sphere_in_HSE06": {"s": 0.011, "p": 0.159, "d": 0.006}, "isotropic_a_MHz": {"HSE06": 174, "DD-PBE0": 164, "r²SCAN": 208, "PBEsol": 152, "PBEsol on the mesh": 159}, "axial_b_MHz": {"HSE06": 106, "DD-PBE0": 104, "r²SCAN": 100.0, "PBEsol": 93.3, "PBEsol on the mesh": 93.5}, "principal_values_in_HSE06_MHz": [386, 70.1, 67.0], "axis_of_b_in_HSE06": "0.99 -0.08 -0.06"}, {"nucleus": "⁷⁵As", "count": 1, "role": "the defect's own and the one with the most spin in HSE06", "place_Å": "-1.50 0.00 -0.01", "neighbours": "4 Ga at 2.29 to 2.35 Å", "spin_on_each_atom": {"HSE06": 0.302, "DD-PBE0": 0.294, "r²SCAN": 0.283, "PBEsol": 0.258, "PBEsol on the mesh": 0.261}, "spin_in_its_sphere_in_HSE06": {"s": 0.008, "p": 0.187, "d": 0.003}, "isotropic_a_MHz": {"HSE06": 114, "DD-PBE0": 100, "r²SCAN": 124, "PBEsol": 104, "PBEsol on the mesh": 99.1}, "axial_b_MHz": {"HSE06": 129, "DD-PBE0": 126, "r²SCAN": 122, "PBEsol": 110, "PBEsol on the mesh": 111}, "principal_values_in_HSE06_MHz": [373, -17.1, -13.7], "axis_of_b_in_HSE06": "1.00 0.04 0.06", "quadrupole_coupling_eQVzz/h_MHz": {"HSE06": 169, "DD-PBE0": 163, "r²SCAN": 153, "PBEsol": 140, "PBEsol on the mesh": 141}, "η_in_HSE06": 0.21}, {"nucleus": "⁶⁹Ga", "count": 1, "place_Å": "3.36 1.07 0.79", "from_the_nearest_atom_with_the_most_spin_Å": 5.04, "neighbours": "3 N at 1.92 to 1.93 Å and 1 P at 2.28 Å", "spin_on_each_atom": {"HSE06": 0.055, "DD-PBE0": 0.054, "r²SCAN": 0.051, "PBEsol": 0.052, "PBEsol on the mesh": 0.053}, "spin_in_its_sphere_in_HSE06": {"s": 0.005, "p": 0.03, "d": 0.01}, "isotropic_a_MHz": {"HSE06": 83.2, "DD-PBE0": 81.1, "r²SCAN": 76.6, "PBEsol": 90.0, "PBEsol on the mesh": 89.0}, "axial_b_MHz": {"HSE06": 22.3, "DD-PBE0": 22.1, "r²SCAN": 21.4, "PBEsol": 20.6, "PBEsol on the mesh": 21.3}, "principal_values_in_HSE06_MHz": [128, 61.5, 60.2], "axis_of_b_in_HSE06": "0.77 0.52 0.37", "quadrupole_coupling_eQVzz/h_MHz": {"HSE06": 23.5, "DD-PBE0": 23.1, "r²SCAN": 21.3, "PBEsol": 21.1, "PBEsol on the mesh": 21.4}, "η_in_HSE06": 0.07}, {"nucleus": "⁶⁹Ga", "count": 1, "place_Å": "-3.41 1.09 0.80", "from_the_nearest_atom_with_the_most_spin_Å": 2.35, "neighbours": "3 N at 1.92 Å and 1 As at 2.35 Å", "spin_on_each_atom": {"HSE06": 0.07, "DD-PBE0": 0.069, "r²SCAN": 0.065, "PBEsol": 0.064, "PBEsol on the mesh": 0.064}, "spin_in_its_sphere_in_HSE06": {"s": 0.005, "p": 0.037, "d": 0.011}, "isotropic_a_MHz": {"HSE06": 72.0, "DD-PBE0": 70.7, "r²SCAN": 61.6, "PBEsol": 82.5, "PBEsol on the mesh": 81.7}, "axial_b_MHz": {"HSE06": 27.7, "DD-PBE0": 27.4, "r²SCAN": 26.7, "PBEsol": 25.1, "PBEsol on the mesh": 25.0}, "principal_values_in_HSE06_MHz": [127, 44.8, 43.8], "axis_of_b_in_HSE06": "0.79 -0.50 -0.36", "quadrupole_coupling_eQVzz/h_MHz": {"HSE06": 31.1, "DD-PBE0": 30.4, "r²SCAN": 28.6, "PBEsol": 27.7, "PBEsol on the mesh": 28.0}, "η_in_HSE06": 0.1}, {"nucleus": "⁶⁹Ga", "count": 1, "place_Å": "0.04 1.36 1.00", "from_the_nearest_atom_with_the_most_spin_Å": 2.3, "neighbours": "2 N at 1.87 Å, 1 P at 2.23 Å and 1 As at 2.30 Å", "spin_on_each_atom": {"HSE06": 0.057, "DD-PBE0": 0.056, "r²SCAN": 0.051, "PBEsol": 0.051, "PBEsol on the mesh": 0.052}, "spin_in_its_sphere_in_HSE06": {"s": -0.002, "p": 0.038, "d": 0.014}, "isotropic_a_MHz": {"HSE06": -58.2, "DD-PBE0": -53.6, "r²SCAN": -35.7, "PBEsol": -27.5, "PBEsol on the mesh": -27.1}, "axial_b_MHz": {"HSE06": 27.9, "DD-PBE0": 27.1, "r²SCAN": 25.6, "PBEsol": 23.4, "PBEsol on the mesh": 23.9}, "principal_values_in_HSE06_MHz": [-88.2, -84.0, -2.45], "axis_of_b_in_HSE06": "1.00 0.03 0.03", "quadrupole_coupling_eQVzz/h_MHz": {"HSE06": 39.1, "DD-PBE0": 37.9, "r²SCAN": 35.1, "PBEsol": 33.2, "PBEsol on the mesh": 33.8}, "η_in_HSE06": 0.98}, {"nucleus": "⁶⁹Ga", "count": 1, "place_Å": "-1.59 -2.13 0.82", "from_the_nearest_atom_with_the_most_spin_Å": 2.29, "neighbours": "3 N at 1.92 to 1.93 Å and 1 As at 2.29 Å", "spin_on_each_atom": {"HSE06": 0.001, "DD-PBE0": 0.002, "r²SCAN": 0.001, "PBEsol": 0.003, "PBEsol on the mesh": 0.003}, "spin_in_its_sphere_in_HSE06": {"s": -0.002, "p": -0.004, "d": 0.003}, "isotropic_a_MHz": {"HSE06": -32.4, "DD-PBE0": -30.5, "r²SCAN": -31.5, "PBEsol": -23.5, "PBEsol on the mesh": -22.6}, "axial_b_MHz": {"HSE06": -1.32, "DD-PBE0": -1.24, "r²SCAN": -1.58, "PBEsol": -1.13, "PBEsol on the mesh": -1.1}, "principal_values_in_HSE06_MHz": [-35.0, -31.7, -30.5], "axis_of_b_in_HSE06": "-0.12 0.77 -0.62", "quadrupole_coupling_eQVzz/h_MHz": {"HSE06": 13.9, "DD-PBE0": 13.5, "r²SCAN": 12.3, "PBEsol": 12.4, "PBEsol on the mesh": 12.6}, "η_in_HSE06": 0.16}, {"nucleus": "⁶⁹Ga", "count": 1, "place_Å": "-1.59 0.04 -2.30", "from_the_nearest_atom_with_the_most_spin_Å": 2.29, "neighbours": "3 N at 1.92 to 1.93 Å and 1 As at 2.29 Å", "spin_on_each_atom": {"HSE06": 0.0, "DD-PBE0": 0.001, "r²SCAN": 0.0, "PBEsol": 0.002, "PBEsol on the mesh": 0.002}, "spin_in_its_sphere_in_HSE06": {"s": -0.002, "p": -0.004, "d": 0.002}, "isotropic_a_MHz": {"HSE06": -30.1, "DD-PBE0": -28.4, "r²SCAN": -28.8, "PBEsol": -22.0, "PBEsol on the mesh": -21.5}, "axial_b_MHz": {"HSE06": -1.27, "DD-PBE0": -1.21, "r²SCAN": -1.57, "PBEsol": -1.07, "PBEsol on the mesh": -1.03}, "principal_values_in_HSE06_MHz": [-32.7, -29.4, -28.3], "axis_of_b_in_HSE06": "-0.01 0.26 0.97", "quadrupole_coupling_eQVzz/h_MHz": {"HSE06": 19.5, "DD-PBE0": 19.1, "r²SCAN": 18.0, "PBEsol": 17.7, "PBEsol on the mesh": 17.9}, "η_in_HSE06": 0.08}, {"nucleus": "¹⁴N", "count": 1, "place_Å": "-4.82 0.03 0.05", "from_the_nearest_atom_with_the_most_spin_Å": 3.32, "neighbours": "4 Ga at 1.92 to 1.97 Å", "spin_on_each_atom": {"HSE06": 0.064, "DD-PBE0": 0.065, "r²SCAN": 0.068, "PBEsol": 0.065, "PBEsol on the mesh": 0.064}, "spin_in_its_sphere_in_HSE06": {"s": 0.004, "p": 0.044}, "isotropic_a_MHz": {"HSE06": 10.6, "DD-PBE0": 10.2, "r²SCAN": 12.2, "PBEsol": 9.12, "PBEsol on the mesh": 9.28}, "core's_part_of_a_in_HSE06_MHz": -3.24, "axial_b_MHz": {"HSE06": 3.28, "DD-PBE0": 3.3, "r²SCAN": 3.49, "PBEsol": 3.22, "PBEsol on the mesh": 3.12}, "principal_values_in_HSE06_MHz": [17.2, 7.36, 7.33], "axis_of_b_in_HSE06": "1.00 0.04 0.06", "quadrupole_coupling_eQVzz/h_MHz": {"HSE06": 0.32, "DD-PBE0": 0.31, "r²SCAN": 0.3, "PBEsol": 0.28, "PBEsol on the mesh": 0.3}, "η_in_HSE06": 0.27}], "agreement_between_methods": {"about": "Each is against HSE06. The overlap is 1 − Σ|s − s′|/Σ(|s| + |s′|) over all atoms, and is 1 where their spins are the same. The counts and the mean are over the shells above that have a principal value of 5 MHz or more in HSE06, and the mean is of the changes' sizes, in the principal value whose axis lies nearest to that of HSE06's largest.", "DD-PBE0": {"overlap_of_the_atoms'_spins": 0.98, "shells_with_the_same_sign_of_a": "8 of 8", "same_strongest_shell": true, "mean_change_in_the_largest_principal_value_percent": 4}, "r²SCAN": {"overlap_of_the_atoms'_spins": 0.95, "shells_with_the_same_sign_of_a": "8 of 8", "same_strongest_shell": true, "mean_change_in_the_largest_principal_value_percent": 8}, "PBEsol": {"overlap_of_the_atoms'_spins": 0.92, "shells_with_the_same_sign_of_a": "8 of 8", "same_strongest_shell": true, "mean_change_in_the_largest_principal_value_percent": 17}}, "host_crystal": {"space_group": "P6_3mc", "primitive_cell_Å": ["3.1839 0.0000 0.0000", "-1.5920 2.7574 0.0000", "0.0000 0.0000 5.1846"], "supercell_matrix": [[3, -1, 1], [-2, -3, 2], [1, -2, -2]], "nearest_image_Å": 12.6}, "run_times": ["a rough start in PBEsol or PBEsol+U, an HSE06 relaxation, and the couplings in HSE06 and then in the three other methods, and in PBEsol on a mesh, in VASP (156 atoms): 5,127 s on 32 vCPUs (Intel Xeon)."]}